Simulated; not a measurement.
{"property": "core-level binding energies and their shifts (XPS)", "surface": "TiN(111), with a full layer of O in the places of the next N, and H on one O in three", "species": "CF2 (difluorocarbene), adsorbed whole. Its C is bonded to 1 O and 1 Ti of the surface.", "structure_from": "r²SCAN+rVV10 in our DFT code relaxed it, after a search with a learned potential. It's the lowest structure found in which the adsorbate stays whole, but the search also met a lower product of a reaction. In that functional it lies at -0.83 eV from the clean slab and the free adsorbate.", "series": ["Core levels after adsorption of CF2 on the metals, nitrides and oxides that meet in selective deposition, changing the surface", "Core levels after adsorption of CF2 on TiN(111), changing how the surface is ended"], "slab": "The slab was cut from the bulk crystal, with 7 atomic layers, of which 4 are Ti. The lowest 3 are held at the bulk's places. A held layer of O covers its back. Here its cell has 48 Ti, 36 N, 24 O, 4 H, C and 2 F in all, on 0.93 nm², which makes 1.08 of the added species per nm². The full, ordered layer is an idealised ending.", "definition": "A binding energy is the energy that takes one electron out of that atom's core shell, with the other electrons relaxed and the nuclei held, as in the main line of an X-ray photoelectron spectrum (XPS). It counts from the Fermi level. For a shift from a gas, the clean face's work function is added. A shift is this line less the other, so that a positive one is a higher binding energy. Its initial-state part is the change in the depth of the shell's Kohn–Sham level without a hole, and its final-state part is the rest, which is negative where the hole is better screened. Satellites, multiplets and vibrations are left out.", "method": "Plane-wave PAW DFT in VASP 6.6.1, in r²SCAN, RPBE and PBEsol, all on that one structure, with a cutoff of 450 eV, real-space projectors, Gaussian smearing of 0.15 eV, a shifted 3×3 mesh, and the Coulomb kernel cut off across the vacuum. The PAW files are Ti_sv, N_GW, O, H, C and F. Each energy is the difference of two self-consistent total energies, with and without the hole (ΔSCF). The hole is spherical and has no spin, and the rest of the core is frozen. The runs have no spin. The electron goes to the Fermi level. Our own classical correction, for a charge and its mirror image with the calculated dipole, takes out the repulsion of the hole's periodic images. Charges are Bader's, from critic2, and count the hole's own. They're only a rough guide to a shift, since a hole makes its atom's basin swell, and the border between two atoms of one element moves easily. So a species' gain of Bader electrons overstates what the hole draws from the slab, most of all where its atom is bonded to the surface. A bond here is a distance within about 0.4 Å of the sum of two covalent radii.", "scale": "The calculation gives only differences, so each functional is made to match one measured line of each element, which no shift depends on: C 1s at 290.84 eV in CH4 gas (as given by Wang and Chong, 2025); F 1s at 694.31 eV in HF gas (as given by Beach, 1985); Ti 2p3/2 at 453.8 eV from the Fermi level in titanium (as given by the X-Ray Data Booklet); O 1s at 539.9 eV in H2O gas (as given by Ozaki et al., 2016); N 1s at 405.52 eV in NH3 gas (as given by Jana and Herbert, 2023).", "known_errors": "Our lab check was on faces of metals, clean and with atoms or small molecules. r²SCAN missed 19 measured shifts of the substrate's own top atoms by 0.07 eV on average, or 20% of their mean size (RPBE by 0.06 eV and PBEsol by 0.06 eV), and by 0.1 at most, and had the right sign in 15 of the 15 of 0.2 eV or more. It missed 34 binding energies by 0.20 eV on average, or 0.05% (RPBE by 0.26 eV and PBEsol by 0.27 eV), and by 0.7 at most. In a change of those from one species or surface to another it missed by 0.29 eV, or 23% of the changes' mean size. That met our own marks. It had no case like this one, with such a species on this sort of substrate, so these values' errors may be larger. The scale of Ti is set in a metallic crystal, and carries over to other materials less well. On such scales r²SCAN's binding energies of gases were off from measurements by -0.1 to +0.1 eV for Sn, -1.2 to -0.3 eV for Ti, -1.1 to -0.3 eV for Cr, +0.3 to +0.4 eV for Fe and +0.2 to +0.9 eV for Co (at most 0.3%), and no other element was tested. A distance between such a line and another element's has that error too, and shifts between like compounds should be surer. On the molecules by which we chose the PAW files, r²SCAN's shifts differed on average from those of all-electron PySCF, whose whole core relaxes, by 0.05 eV for C (1%; 10 molecules; 0.03 eV in the final-state part alone), 0.03 eV for F (3%; 8 molecules; 0.01 eV in the final-state part alone), 0.09 eV for Ti (3%; 3 molecules; 0.10 eV in the final-state part alone), 0.03 eV for O (2%; 8 molecules; 0.05 eV in the final-state part alone) and 0.04 eV for N (1%; 8 molecules; 0.02 eV in the final-state part alone). In tests on Al, Cu or Ru, a line moved by 0.02 eV on average and 0.07 at most with the holes twice as far apart, at the same coverage (6 holes, in PBEsol); by 0.01 eV on average and 0.02 at most with a finer k-mesh (6 holes, in PBEsol); by 0.04 eV on average and 0.14 at most with a cutoff of 600 eV and exact projectors (6 holes, in r²SCAN). At the top of a tall species the holes' distance moved one by 0.11 eV. No thicker slab of a metal was tested. No shift of a surface species from a free molecule was checked against measurements, and such a one also has the error of the face's vacuum level. The lines are for this coverage, and include the field of the species in the other cells. In three PBEsol tests outside metals, a quarter of the coverage moved a line by 0.14 to 0.37 eV, or 14 to 27% of the species' change to the vacuum level. A line also depends on its structure: bonds 0.02 Å shorter moved one molecule's Hf 4f by 0.22 eV.", "substrate": {"about": "Its own lines are of a hole in a supercell of 128 atoms of the bulk crystal, at the slab's calculated lattice. The scales' crystals have lattices of their own, so even a pure metal's line can differ a little from the one that sets its scale.", "binding_energy_eV": {"Ti 2p3/2": {"r²SCAN": 454.73, "RPBE": 454.75, "PBEsol": 454.76}, "N 1s": {"r²SCAN": 397.22, "RPBE": 397.22, "PBEsol": 397.43}}, "clean_face's_work_function_eV": {"r²SCAN": 3.48, "RPBE": 3.35, "PBEsol": 3.56}, "work_function_with_the_species_in_r²SCAN_eV": 4.03}, "lines": [{"line": "C 1s", "atom": "C1", "which_is": "C in CF2, bonded to 2 F, and to O and Ti of the surface", "atoms_like_it_with_itself": 1, "bond_lengths_ang": {"F": [1.37, 1.37], "surface O": [1.38], "surface Ti": [2.12]}, "height_over_the_clean_face's_outermost_heavy_atom_ang": 1.0, "binding_energy_eV": {"r²SCAN": 288.82, "RPBE": 288.62, "PBEsol": 288.79}, "shifts": [{"from": "free CF2's C bonded to 2 F", "eV": {"r²SCAN": -5.9, "RPBE": -5.9, "PBEsol": -5.76}, "initial-state_part_in_r²SCAN_eV": -1.19, "final-state_part_in_r²SCAN_eV": -4.71}], "in_r²SCAN": {"bader_charge_without_and_with_the_hole_e": [1.46, 0.72], "species'_gain_of_bader_electrons_with_the_hole": 1.06, "correction_for_the_hole's_images_already_included_eV": -0.03}}, {"line": "F 1s", "atom": "F2", "which_is": "F in CF2, bonded to C", "atoms_like_it_with_itself": 2, "bond_lengths_ang": {"C": [1.37]}, "height_over_the_clean_face's_outermost_heavy_atom_ang": 1.8, "binding_energy_eV": {"r²SCAN": 686.84, "RPBE": 686.74, "PBEsol": 686.83}, "shifts": [{"from": "free CF2's F bonded to C", "eV": {"r²SCAN": -5.17, "RPBE": -5.25, "PBEsol": -5.14}, "initial-state_part_in_r²SCAN_eV": -2.23, "final-state_part_in_r²SCAN_eV": -2.94}], "in_r²SCAN": {"bader_charge_without_and_with_the_hole_e": [-0.68, 0.03], "species'_gain_of_bader_electrons_with_the_hole": 0.47, "correction_for_the_hole's_images_already_included_eV": -0.1}}, {"line": "Ti 2p3/2", "atom": "Ti3", "which_is": "surface Ti bonded to 3 O and 3 N, and to C of the species", "atoms_like_it_with_itself": 1, "bond_lengths_ang": {"O": [1.98, 2.11, 2.18], "N": [2.12, 2.19, 2.19], "species C": [2.12]}, "height_over_the_clean_face's_outermost_heavy_atom_ang": -0.9, "binding_energy_eV": {"r²SCAN": 454.96, "RPBE": 454.96, "PBEsol": 454.96}, "shifts": [{"from": "the substrate's own line", "eV": {"r²SCAN": 0.23, "RPBE": 0.21, "PBEsol": 0.2}, "initial-state_part_in_r²SCAN_eV": 0.44, "final-state_part_in_r²SCAN_eV": -0.21}], "in_r²SCAN": {"bader_charge_without_and_with_the_hole_e": [1.9, 1.52], "correction_for_the_hole's_images_already_included_eV": 0.0}}, {"line": "O 1s", "atom": "O4", "which_is": "surface O bonded to 3 Ti, and to C of the species", "atoms_like_it_with_itself": 1, "bond_lengths_ang": {"Ti": [2.09, 2.1, 2.18], "species C": [1.38]}, "height_over_the_clean_face's_outermost_heavy_atom_ang": 0.1, "binding_energy_eV": {"r²SCAN": 532.44, "RPBE": 532.3, "PBEsol": 532.51}, "in_r²SCAN": {"bader_charge_without_and_with_the_hole_e": [-1.28, -0.8], "correction_for_the_hole's_images_already_included_eV": -0.01}}], "agreement_of_the_functionals": {"shifts_whose_sign_they_agree_on": 3, "shifts_whose_sign_they_disagree_on": 0, "their_mean_span": "0.10 eV, or 3% of the shifts' mean size"}, "clean_face's_top_atoms'_binding_energies_in_r²SCAN_eV": ["O bonded to H and 3 Ti, 0.0 Å deep: 532.67", "Ti bonded to 3 O and 3 N, 1.1 Å deep: 455.04", "O bonded to 3 Ti, 0.1 Å deep: 530.14", "Ti bonded to 6 N, 3.6 Å deep: 454.60"], "structure": {"about": "In Å, with z along the outward normal. The atoms with lines are numbered, and the rest of the species and the slab's nearest atoms follow.", "cell_ang": [[10.347, 0.0, 0.0], [-5.174, 8.961, 0.0], [0.0, 0.0, 22.0]], "atoms": ["C1 0.00 0.00 0.00", "F2 0.90 0.61 0.83", "Ti3 0.43 -0.80 -1.92", "O4 -0.48 0.91 -0.92", "F -1.02 -0.40 0.83", "O -0.42 -2.39 -1.11", "Ti 0.56 2.22 -2.17", "Ti -2.16 0.77 -2.17", "O 2.33 -0.81 -1.01", "H -2.90 -0.78 -0.05", "N -1.22 -0.78 -3.26", "N 1.34 0.68 -3.26", "N 1.34 -2.25 -3.28", "H 2.37 -0.76 -0.05", "O -2.98 -0.79 -1.01", "N -1.23 2.21 -3.30", "O -0.38 3.72 -1.00", "O 2.19 -6.74 -1.11", "O 2.22 2.21 -1.12", "H -0.36 3.69 -0.04", "Ti 0.53 -3.71 -2.13", "Ti -2.07 -2.35 -2.15", "Ti -0.37 0.70 -4.51", "Ti -0.38 -2.27 -4.53", "Ti 2.20 -0.78 -4.51", "Ti 3.13 -2.36 -2.14", "Ti 3.11 0.79 -2.14", "Ti 2.99 -5.27 -2.13", "O 2.21 -3.78 -1.12"]}, "run_times": ["the ground state of a slab in VASP, in PBEsol and then RPBE and then r²SCAN (115 atoms): 3,263 s on 16 vCPUs (AMD EPYC).", "a core hole of a slab in VASP, in PBEsol and then RPBE and then r²SCAN, 4 runs (115 atoms): 2,048 to 3,278 s each on 16 vCPUs (AMD EPYC, Intel Xeon)."]}